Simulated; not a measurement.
{"formula": "Ag2CdGeTe4", "space_group": "I-42m", "property": "piezoelectric response", "method": {"name": "r²SCAN+rVV10, from the Berry phases and stresses of strained cells, the Born charges and the vibrations at Γ, at 0 K, with the response to a field in r²SCAN", "program": "dft", "known_error": "In our tests of r²SCAN on three crystals like wurtzite, d₃₃ was 2 to 20% from the measured one, and a soft crystal's coefficients, or those whose electrons' and atoms' parts largely cancel, can be much further off."}, "notes": ["The values leave out spin–orbit coupling.", "The remaining notes are on the crystal's structure and ground state.", "r²SCAN+rVV10 puts Cu's and Ag's filled d levels too high, so such a compound's gap is typically 0.6 to 1.1 eV too narrow, and can close."], "caution": "Some of these results are doubtful; see the notes after them.", "values": {"largest_longitudinal_e_C_per_m2": null, "largest_longitudinal_d_pC_per_N": null, "largest_shear_d_pC_per_N": null, "size_of_hydrostatic_d_pC_per_N": null, "largest_longitudinal_g_mV_m_per_N": null, "largest_thickness_coupling_k2_percent": null, "largest_shear_thickness_coupling_k2_percent": null, "largest_clamped_film_e31f_C_per_m2": null, "largest_harvesting_figure_GPa": null, "e_C_per_m2": null, "d_pC_per_N": null}, "structure": {"cell": {"a": 6.323, "c": 12.663}, "sites": [["Ag", "4d", 0, 0.5, 0.25], ["Cd", "2a", 0, 0, 0], ["Ge", "2b", 0, 0, 0.5], ["Te", "8i", 0.2335, 0.2335, 0.3756]], "relaxed_in": "r²SCAN+rVV10", "starting_structure": "a calculated one from the Open Quantum Materials Database"}, "ground_state": {"method": "r²SCAN+rVV10", "program": "dft", "energy_above_hull_meV_per_atom": 12, "magnetic_order": "none"}, "notes_on_the_results": {"notes": ["No reliable coefficients were found. A strained cell's Berry phase couldn't be found, as happens where a gap nearly closes.", "Its numbers would have been too unsure to count in any case. In r²SCAN+rVV10 the gap is only 0.10 eV, just under our limit of 0.1 eV, below which the response to a field may not be converged."]}, "run_times": {"this_property": ["r²SCAN+rVV10 finite-difference Γ-point phonons with their ground state (8 atoms, 147 k-points): 72 s on 16 vCPUs (AMD EPYC).", "r²SCAN DFPT permittivity and Born charges with their ground state (8 atoms, 147 k-points, 8×8×8 k-mesh for the density and further k-points of its own for the field's response): 2.2 min on 16 vCPUs (AMD EPYC).", "r²SCAN+rVV10 single point with Berry-phase polarisation (8 atoms, 7×7×7 k-mesh): 2.4 min on 4 vCPUs (AMD EPYC).", "r²SCAN+rVV10 single point with Berry-phase polarisation, 2 runs (8 atoms, 7×7×7 k-mesh): 90 to 96 s each on 16 vCPUs (AMD EPYC).", "r²SCAN+rVV10 single point with Berry-phase polarisation, stopped by an error, 2 runs (8 atoms, 7×7×7 k-mesh): 66 to 69 s each on 16 vCPUs (AMD EPYC).", "Together these used 2.5 vCPU-hours."]}}